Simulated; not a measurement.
{"formula": "AcNpN2F", "space_group": "P4/nmm", "property": "relaxed structure and formation energy", "method": {"name": "r²SCAN", "program": "dft", "known_error": "On compounds of Pa to Cm in our tests, with or without rVV10, it missed over 50 measured formation enthalpies by 0.07 to 0.08 eV per atom and 147 volumes by 2.2% on average."}, "notes": ["A learned potential took the relaxation's first steps, and DFT finished it. No distortion of lower symmetry was looked for, except any that an order of spins or orbitals brings, so the crystal may be unstable against one.", "The values with spin–orbit coupling rest on a further run, with no atom moved and the spins started along c. All the others leave it out. With Pa to Cm we haven't tested the coupling's effect on the formation energy against measurement, and it can differ much between functionals and between programs.", "The hull is built from a list of measured and predicted phases of these elements, in the same method. Most of those were relaxed by a learned potential and then loosely by DFT, which in a few left the potential's cell as it was.", "In our tests the cohesive energies of Th to Cm missed by up to 1 eV per atom.", "The states at the Fermi level are averaged over about 0.1 eV.", "A label such as N1 counts that element's sites, in the structure's order.", "Our list of phases has no other structure of this formula, so none was compared.", "A partly filled 5f shell has several states in r²SCAN, and a calculation can end in one that is up to 0.1 eV per atom above the lowest, with another gap and another ranking of the magnetic orders.", "The moments on neptunium are the spins alone, without the orbital moment, which opposes the spin and is usually as large or larger. The real moments on neptunium, and their order, may be quite different, or they may vanish.", "Actinium and neptunium have no stable isotopes, so this crystal is radioactive.", "r²SCAN can give a metal moments that are too large, or that the real one lacks, and can choose the wrong order."], "caution": "Some of these results are doubtful; see the notes after them.", "values": {"formation_energy_eV_per_atom": -2.325, "energy_above_hull_meV_per_atom": 25, "cohesive_energy_eV_per_atom": 5.99, "band_gap_eV": 0.0, "states_at_fermi_level_per_eV_per_atom": 0.13, "unenhanced_sommerfeld_coefficient_mJ_per_K2_per_mol_of_atoms": 0.3, "density_g_per_cm3": 10.49, "volume_Å3_per_atom": 16.18, "magnetic_order": "ferromagnetic", "kind_of_order_is_decided_in_this_method": false, "net_moment_μB_per_formula_unit": 2.91, "formation_energy_with_spin_orbit_eV_per_atom": -2.325, "band_gap_with_spin_orbit_eV": 0.0, "states_at_fermi_level_with_spin_orbit_per_eV_per_atom": 0.18, "dimensions_of_bonding": 3, "is_polar": false, "nearest_neighbours_Å": {"Np–N": 2.07, "Ac–F": 2.6}, "neighbours": {"Ac": "4 F at 2.60 Å and 5 N (4 at 2.74 and 1 at 3.05 Å)", "Np": "6 N (1 at 2.07, 1 at 2.25 and 4 at 2.62 Å, the nearest two 180° apart) [NpN₆ octahedron, uneven bonds, angles 87 to 93°]", "N1": "5 Np (1 at 2.25 and 4 at 2.62 Å) and 1 Ac at 3.05 Å", "N2": "1 Np at 2.07 Å and 4 Ac at 2.74 Å", "F": "4 Ac at 2.60 Å"}, "shortest_distances_of_other_pairs_Å": {"Np–Np": 3.55, "Ac–Ac": 3.7, "Ac–Np": 3.9}, "lowest_mixture_of_other_formulas": [{"formula": "Ac2NF3", "space_group": "C2/m", "share_of_atoms": 0.4, "formation_energy_eV_per_atom": -3.554, "structure_is_from": "Alexandria"}, {"formula": "AcNpN3", "space_group": "R-3c", "share_of_atoms": 0.333, "formation_energy_eV_per_atom": -1.541, "structure_is_by_analogy": true}, {"formula": "NpN", "space_group": "Fm-3m", "share_of_atoms": 0.267, "formation_energy_eV_per_atom": -1.555, "structure_is_from": "the Materials Project"}], "energy_above_that_mixture_meV_per_atom": 25}, "structure": {"origin_choice": 2, "cell": {"a": 3.697, "c": 11.836}, "sites": [["Ac", "2c", 0.25, 0.25, 0.154], ["Np", "2c", 0.25, 0.25, 0.6016], ["N", "2c", 0.25, 0.25, 0.4114], ["N", "2c", 0.25, 0.25, 0.7769], ["F", "2a", 0.75, 0.25, 0]], "relaxed_in": "r²SCAN", "before_relaxation": {"source": "a calculated one from the Alexandria database", "space_group": "P4/nmm", "origin_choice": 2, "cell": {"a": 3.71, "c": 11.524}, "sites": [["Ac", "2c", 0.25, 0.25, 0.1593], ["Np", "2c", 0.25, 0.25, 0.5971], ["N", "2c", 0.25, 0.25, 0.4074], ["N", "2c", 0.25, 0.25, 0.772], ["F", "2a", 0.75, 0.25, 0]]}}, "notes_on_the_results": {"notes": ["Through its 5 N and 4 F, Ac shares faces with 4 Ac, edges with 4 Ac and 4 Np, and corners with 4 Ac and 1 Np. Through its 6 N, Np shares edges with 4 Ac and 8 Np, and corners with 1 Ac and 4 Np (Np–N–Np 173°).", "The formation energy is relative to fcc Ac, α-Np, N₂ molecules and F₂ molecules.", "The magnetic order is undecided, since the lowest states are too close to rank with confidence.", "Its electrons could fill whole bands, but these overlap the next by at least 0.78 eV. r²SCAN puts the filled 5f levels of neptunium too high and the empty ones too low, which can close a gap, and then makes its magnetic order unreliable. Such salts are usually insulators, so the real crystal may well have a gap."]}, "run_times": {"relaxation_and_ground_state": ["The learned potential PET-OMat, first guess at the structure, which DFT may not use (10 atoms): 9 s on 4 vCPUs (AMD EPYC).", "r²SCAN single point, 8 runs: from 35 s (10 atoms, 196 k-points, light settings) to 94 s (10 atoms, 196 k-points, spin-polarised, light settings) on 4 vCPUs (Intel Xeon), summing to 9.2 min.", "r²SCAN single point, 8 runs (spin-polarised): from 16 s (20 atoms, 100 k-points, light settings) to 8.3 min (40 atoms, 256 k-points) on 16 vCPUs, summing to 16 min.", "r²SCAN relaxation, 3 runs (spin-polarised): from 2.3 min (10 atoms, 256 k-points, 12 steps) to 7.4 min (20 atoms, 128 k-points, 9 steps) on 16 vCPUs, summing to 15 min.", "r²SCAN single point with band energies (10 atoms, 1,024 k-points, bands at 149 k-points, spin-polarised): 75 s on 16 vCPUs (Intel Xeon).", "r²SCAN single point with density of states (10 atoms, 128 k-points, 1,024-point k-mesh for the density of states, spin-polarised): 11 s on 16 vCPUs (AMD EPYC).", "r²SCAN+SOC single point with density of states (10 atoms, 128 k-points, 1,024-point k-mesh for the density of states): 4.3 min on 16 vCPUs (Intel Xeon).", "Together these used 10 vCPU-hours."]}}